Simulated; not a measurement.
{"formula": "ZrCl3", "space_group": "P6_3/mcm", "property": "relaxed structure and ground state", "method": {"name": "vdW-DF2", "program": "VASP 6.6.1", "in_general": "The crystal is relaxed with density functional theory in VASP, a plane-wave PAW code, using vdW-DF2, a nonlocal van der Waals functional, with spin. DFT starts from a learned potential's guess (PET-MAD or PET-OMat) where that lies near the starting structure, and from the starting structure too where the guess goes far. A few collinear magnetic orders are tried wherever a moment survives, and the relaxation keeps the starting symmetry unless such an order lowers it. All this is at 0 K, for perfectly ordered crystals, without zero-point energy, spin–orbit coupling or a Hubbard U. VASP gives the energies, forces and stresses, and our own optimiser moves the atoms and the cell, with the stress corrected for the finite cutoff.", "caveats": ["This is the usual hexagonal ZrCl₃. We have no sound measured structure of a monoclinic one."]}, "structure": {"cell": {"a": 6.504, "c": 6.192}, "sites": [["Zr", "2b", 0, 0, 0], ["Cl", "6g", 0.3219, 0, 0.25]], "relaxed_in": "vdW-DF2", "starting_structure": "a calculated one from the Materials Project", "before_relaxation": {"space_group": "P6_3/mcm", "cell": {"a": 6.536, "c": 6.049}, "sites": [["Zr", "2b", 0, 0, 0], ["Cl", "6g", 0.3141, 0, 0.25]]}}, "values": {"volume_Å3_per_atom": 28.35, "density_g_per_cm3": 2.89, "formation_energy_eV_per_atom": -2.027, "band_gap_eV": 0.0, "magnetic_order": "none"}, "notes_on_the_results": {"notes": ["Relaxed ZrCl₃: space group P6_3/mcm, 8 atoms in the primitive cell, 28.35 Å³ per atom, 2.89 g/cm³", "Neighbours: Zr has 6 Cl at 2.60 Å and 2 Zr at 3.10 Å [ZrCl₆ octahedron]. Cl has 2 Zr at 2.60 Å (73° apart).", "The strongest bonds, judged by their lengths, form chains, and the shortest contact between those is Cl–Cl at 3.82 Å.", "Formation energy: −2.027 eV per atom, from hcp Zr (space group P6_3/mmc) and Cl₂ molecules.", "Magnetism: no moments. No lower state came from starting with parallel or opposed spins.", "Band gap (vdW-DF2): none, as the valence and conduction bands overlap, by at least 0.06 eV. The density of states at the Fermi level, averaged over about 0.1 eV, is 0.18 per eV per atom."]}, "run_times": {"this_calculation": ["VASP, vdW-DF2 single point, 6 runs (8 atoms): from 25 s (96 k-points, light settings) to 55 s (6×6×6 k-mesh) on 16 vCPUs, summing to 3.7 min.", "VASP, vdW-DF2 single point, 4 runs (16 atoms, spin-polarised, light settings): from 68 s (48 k-points) to 2.0 min (40 k-points) on 32 vCPUs, summing to 6.2 min.", "The learned potential PET-OMat, finite-difference Hessian to precondition DFT's relaxation, 3 runs (8 atoms): 8 s each on 4 vCPUs (AMD EPYC), summing to 24 s.", "VASP, vdW-DF2 relaxation, 3 runs (8 atoms): from 2.1 min (5×5×5 k-mesh, 4 steps) to 3.9 min (4×4×4 k-mesh, 6 steps) on 16 vCPUs, summing to 9.1 min.", "VASP, vdW-DF2 single point with band energies (8 atoms, 5×5×5 k-mesh, bands at 274 k-points): 3.4 min on 16 vCPUs (AMD EPYC).", "Together these used 7.7 vCPU-hours."]}}